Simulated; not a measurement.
{"material": "amorphous SiO₂/largely crystalline HfO₂ with an oxide layer of 50% Ac and 50% Hg", "family": "dipole layers between amorphous silica and largely crystalline hafnia", "design": {"dopant": "Hg", "codopant": "Ac", "share": 50}, "added_cations_1e14_per_cm2": {"Ac": 3.63, "Hg": 3.63}, "method": "Learned potentials made this structure. NEP89 quenched the two films, and PET-MAD relaxed them, and then, with every mass set to 25 u, melted the middle of the stack at 5000 K, held it at 3200 K for 4.5 ps, cooled it to 1400 K in 9 ps and then to 100 K, and relaxed it. r²SCAN at 500 eV (PAW, Γ point, dipole correction) then relaxed it for up to 12 steps, towards 0.12 eV/Å. Atoms tagged 0 stayed where the potentials put them, and those tagged 2 moved as one body. The undoped stacks' and crystalline oxides' values were calculated beforehand in the DFT code, with the same PAW files. A threshold shift is the vacuum step of a blank, which is the same stack with a layer of HfO₂, less this stack's.", "check_against_measurements": "This method missed its check: for six elements, differences between mean shifts were 0.32 V off, where 0.25 was allowed and predicting no change gives 0.44. That supports a large change's direction, and not its size. The other quantities are unchecked. No measured shift was compared for Ac. No measured shift was compared for Hg.", "limits": "There is no silicon channel, gate metal or fixed charge, and the layer was put at the interface by hand. The potentials have no explicit long-range electrostatics. PET-MAD's energies favour large dipoles more than r²SCAN's do, so it probably exaggerates differences between layers. The slab's free faces can set its gap. The melt's height is fixed by an assumed volume for each oxide, which the added thickness mostly repeats.", "note": "This is one small glass. Its step scatters from glass to glass by 0.6 to 1.2 V, depending on the layer, so only the mean of many is a prediction. A state's shares are as the DFT code divides it among the atoms, and another division would give other shares.", "zero_of_the_shifts": "The blank only adds HfO₂ to HfO₂, which should shift nothing, yet its vacuum step lies 0.26 ± 0.05 V from that of the stack with no layer, for an unknown cause. So the zero of these shifts is unsure by about that much, and those from the blank were mostly more negative than the measured ones.", "r2SCAN": {"vacuum_step_hafnia_less_silica_eV": 0.097, "slab_gap_eV": 0.287, "highest_filled_state_shares": {"O": 0.71, "Si": 0.0, "Hf": 0.02, "Ac": 0.01, "Hg": 0.25}, "lowest_empty_state_shares": {"O": 0.71, "Si": 0.0, "Hf": 0.03, "Ac": 0.0, "Hg": 0.25}, "threshold_shift_V": -1.682, "largest_force_left_eV_per_angstrom": 0.057, "dopants": {"Ac": {"effective_coordination_number": 5.14, "oxygen_bond_angstrom": 2.501, "share_of_its_oxygens_on_Si": 0.44, "share_of_its_oxygens_on_Hf": 0.5}, "Hg": {"effective_coordination_number": 4.3, "oxygen_bond_angstrom": 2.415, "share_of_its_oxygens_on_Si": 0.36, "share_of_its_oxygens_on_Hf": 0.57}}, "Si_O_Si_bridges": 43, "oxygens_on_one_Si": 10, "O_O_bonds": 0}, "structure_from_the_learned_potentials": {"cell_angstrom": [10.5, 10.5, 30.0], "elements": "O O Si O O O O Si O O O Si O O O Si O Si Si O O O O O O O Si O Si Si O O O Si O O Si O Si O Si O O O O Si O O Si O Si O O O O Si O O Si O O Si Si O O Si Si O Si Si O O O Hf O Hf O Hf Hf Hf Hf Hf O O O O O Hf O O O O O O O Hf O Hf O Hf O Hf O O Hf O Hf O Hf O O O Hf O O O O Hf O O O O O Hf O Hf Hf O O O Hf O Hf O O O O Hf O Hf O O O O O Ac Ac Ac O O Hg O O Ac Hg O O O O Hg Hg O", "tags": "011101100111100111110100110110010101000001100110000011000111101100001101111222121222221211121211222122211122121111222122121211211211111122222121111111111111111111", "positions_angstrom": [[8.967, 6.445, 8.485], [8.537, 6.527, 12.826], [1.842, 2.552, 12.088], [5.086, 6.762, 10.012], [9.405, 0.626, 8.371], [6.14, 6.739, 13.944], [9.368, 5.128, 10.695], [9.169, 3.607, 6.616], [5.308, 5.463, 5.657], [5.57, 3.489, 13.471], [7.222, 8.91, 12.973], [7.524, 7.516, 13.768], [2.616, 6.817, 10.981], [7.286, 8.563, 8.249], [1.901, 3.538, 7.898], [9.466, 1.726, 12.383], [7.103, 0.63, 9.623], [2.03, 4.276, 9.323], [8.685, 0.245, 9.734], [2.808, 9.457, 10.008], [4.008, 9.13, 7.738], [3.623, 4.704, 9.445], [6.119, 5.39, 8.09], [0.86, 5.498, 9.158], [1.758, 8.867, 12.472], [9.169, 3.214, 12.958], [3.455, 10.267, 8.733], [6.945, 4.783, 11.494], [2.694, 8.478, 11.282], [6.698, 5.622, 6.538], [3.082, 10.198, 5.576], [9.225, 1.28, 10.834], [2.336, 0.606, 7.909], [9.571, 7.182, 15.968], [7.866, 4.524, 6.191], [3.127, 1.6, 12.161], [9.377, 0.523, 6.744], [7.292, 7.122, 6.182], [1.704, 3.716, 6.295], [3.676, 7.601, 5.442], [1.979, 0.696, 6.315], [8.814, 5.953, 16.643], [4.258, 8.186, 11.962], [3.804, 6.419, 7.622], [4.608, 0.813, 9.256], [5.669, 3.91, 11.932], [5.884, 0.355, 11.846], [8.884, 2.026, 6.292], [8.414, 7.812, 9.159], [9.402, 3.874, 8.201], [4.685, 5.792, 8.813], [0.396, 0.261, 6.167], [1.669, 3.304, 10.566], [1.812, 3.784, 13.114], [2.661, 4.949, 5.732], [9.754, 5.168, 9.106], [0.123, 4.007, 5.934], [0.584, 1.529, 12.483], [6.933, 10.492, 13.137], [4.509, 5.189, 12.048], [7.694, 7.132, 10.462], [7.172, 8.71, 6.615], [8.091, 5.884, 11.399], [5.608, 2.725, 10.812], [8.358, 9.813, 6.246], [4.127, 9.036, 6.121], [3.829, 6.07, 6.039], [2.122, 2.226, 5.739], [4.247, 6.647, 11.38], [5.764, 1.138, 10.398], [5.762, 9.239, 5.949], [9.12, 9.137, 9.855], [7.324, 9.688, 20.953], [7.382, 4.87, 17.532], [0.559, 3.78, 16.31], [3.854, 9.485, 23.023], [0.352, 5.604, 24.503], [2.101, 1.649, 24.126], [3.675, 8.497, 18.964], [7.349, 4.241, 23.033], [5.76, 5.658, 20.328], [2.102, 6.901, 24.131], [9.092, 5.652, 22.551], [7.354, 8.049, 24.558], [9.09, 0.401, 22.54], [0.352, 8.047, 24.554], [3.749, 9.742, 20.814], [0.351, 4.238, 23.028], [8.447, 7.947, 15.032], [3.81, 4.093, 15.884], [3.411, 1.056, 15.489], [5.604, 8.371, 22.742], [7.256, 1.612, 20.195], [2.101, 5.65, 22.548], [5.042, 1.55, 18.465], [0.252, 8.728, 18.961], [7.349, 2.796, 24.556], [7.351, 9.487, 23.023], [9.098, 3.125, 22.739], [8.974, 5.607, 20.472], [9.101, 8.371, 22.739], [0.35, 9.486, 23.024], [7.346, 0.354, 24.497], [0.398, 4.905, 20.868], [7.463, 8.313, 19.43], [0.367, 9.667, 20.862], [9.097, 1.651, 24.125], [5.6, 3.125, 22.742], [2.046, 0.68, 20.336], [5.603, 5.653, 22.549], [3.882, 1.754, 20.75], [2.54, 4.67, 18.754], [4.855, 5.185, 14.52], [7.244, 7.022, 20.928], [3.853, 0.351, 24.496], [2.103, 3.122, 22.736], [0.352, 2.794, 24.549], [8.924, 0.654, 20.456], [5.599, 0.402, 22.538], [3.852, 8.046, 24.553], [5.639, 9.309, 18.97], [2.102, 8.372, 22.739], [7.837, 2.898, 16.808], [5.603, 6.9, 24.136], [6.731, 6.556, 18.581], [3.907, 3.102, 19.255], [5.599, 1.647, 24.126], [2.028, 9.83, 18.781], [3.932, 4.454, 20.913], [0.343, 0.354, 24.496], [5.549, 0.523, 20.249], [0.14, 1.671, 20.287], [2.273, 5.738, 20.394], [9.378, 7.351, 19.562], [4.087, 6.908, 20.158], [5.599, 4.268, 18.748], [7.348, 5.604, 24.513], [9.1, 6.902, 24.135], [3.848, 2.794, 24.555], [3.852, 4.238, 23.03], [2.099, 0.399, 22.543], [7.324, 4.469, 20.98], [3.851, 5.604, 24.505], [1.67, 7.276, 19.269], [8.933, 4.433, 18.872], [2.223, 5.917, 16.638], [1.074, 5.949, 13.007], [5.555, 2.195, 16.193], [0.284, 6.604, 15.052], [6.005, 0.359, 14.394], [0.217, 3.203, 18.543], [8.386, 0.737, 13.155], [2.216, 2.067, 18.792], [3.634, 10.346, 13.61], [8.918, 3.192, 15.068], [8.936, 9.839, 18.892], [3.106, 6.24, 14.28], [10.314, 8.18, 17.018], [3.579, 7.745, 17.194], [1.902, 2.338, 15.868], [9.913, 0.399, 16.081], [6.237, 4.82, 15.899]]}, "structure_after_r2SCAN": {"cell_angstrom": [10.5, 10.5, 30.0], "elements": "O O Si O O O O Si O O O Si O O O Si O Si Si O O O O O O O Si O Si Si O O O Si O O Si O Si O Si O O O O Si O O Si O Si O O O O Si O O Si O O Si Si O O Si Si O Si Si O O O Hf O Hf O Hf Hf Hf Hf Hf O O O O O Hf O O O O O O O Hf O Hf O Hf O Hf O O Hf O Hf O Hf O O O Hf O O O O Hf O O O O O Hf O Hf Hf O O O Hf O Hf O O O O Hf O Hf O O O O O Ac Ac Ac O O Hg O O Ac Hg O O O O Hg Hg O", "tags": "011101100111100111110100110110010101000001100110000011000111101100001101111222121222221211121211222122211122121111222122121211211211111122222121111111111111111111", "positions_angstrom": [[8.967, 6.445, 8.485], [8.481, 6.521, 12.812], [1.762, 2.638, 12.123], [5.073, 6.766, 10.012], [9.405, 0.626, 8.371], [6.107, 6.69, 13.947], [9.338, 5.128, 10.689], [9.169, 3.607, 6.616], [5.308, 5.463, 5.657], [5.524, 3.534, 13.485], [7.12, 8.881, 12.911], [7.455, 7.518, 13.73], [2.577, 6.822, 10.907], [7.286, 8.563, 8.249], [1.901, 3.538, 7.898], [9.397, 1.707, 12.367], [7.107, 0.638, 9.647], [2.02, 4.279, 9.327], [8.685, 0.234, 9.731], [2.786, 9.479, 10.0], [4.008, 9.13, 7.738], [3.618, 4.701, 9.439], [6.119, 5.39, 8.09], [0.86, 5.498, 9.158], [1.633, 8.827, 12.394], [8.979, 3.2, 12.863], [3.455, 10.267, 8.733], [6.879, 4.806, 11.464], [2.631, 8.47, 11.242], [6.698, 5.622, 6.538], [3.082, 10.198, 5.576], [9.263, 1.254, 10.818], [2.336, 0.606, 7.909], [9.417, 7.203, 15.955], [7.866, 4.524, 6.191], [3.06, 1.71, 12.168], [9.377, 0.523, 6.744], [7.292, 7.122, 6.182], [1.704, 3.716, 6.295], [3.676, 7.601, 5.442], [1.979, 0.696, 6.315], [8.536, 6.058, 16.63], [4.178, 8.196, 11.95], [3.804, 6.419, 7.622], [4.608, 0.813, 9.256], [5.621, 3.922, 11.935], [5.81, 0.344, 11.831], [8.884, 2.026, 6.292], [8.414, 7.812, 9.159], [9.402, 3.874, 8.201], [4.685, 5.792, 8.813], [0.396, 0.261, 6.167], [1.61, 3.35, 10.582], [1.688, 3.876, 13.139], [2.661, 4.949, 5.732], [9.754, 5.168, 9.106], [0.123, 4.007, 5.934], [0.512, 1.602, 12.554], [6.844, 10.463, 13.112], [4.455, 5.21, 12.049], [7.674, 7.137, 10.45], [7.172, 8.71, 6.615], [8.048, 5.879, 11.376], [5.589, 2.726, 10.823], [8.358, 9.813, 6.246], [4.127, 9.036, 6.121], [3.829, 6.07, 6.039], [2.122, 2.226, 5.739], [4.193, 6.66, 11.354], [5.75, 1.141, 10.399], [5.762, 9.239, 5.949], [9.133, 9.127, 9.847], [7.145, 9.859, 20.927], [7.189, 4.924, 17.54], [0.456, 3.904, 16.712], [3.648, 9.653, 23.003], [0.146, 5.772, 24.483], [1.895, 1.817, 24.106], [3.478, 8.655, 18.972], [7.143, 4.409, 23.013], [5.571, 5.804, 20.346], [1.896, 7.069, 24.111], [8.886, 5.82, 22.531], [7.148, 8.217, 24.538], [8.884, 0.569, 22.52], [0.146, 8.215, 24.533], [3.515, 9.92, 20.784], [0.145, 4.406, 23.008], [8.383, 8.013, 14.965], [3.623, 4.111, 15.846], [3.207, 1.201, 15.399], [5.398, 8.539, 22.722], [7.042, 1.756, 20.116], [1.894, 5.818, 22.527], [4.758, 1.666, 18.452], [0.053, 8.866, 18.921], [7.143, 2.964, 24.535], [7.145, 9.655, 23.003], [8.892, 3.293, 22.719], [8.788, 5.742, 20.465], [8.895, 8.539, 22.719], [0.144, 9.654, 23.004], [7.14, 0.522, 24.477], [0.204, 5.055, 20.822], [7.274, 8.436, 19.441], [0.168, 9.891, 20.814], [8.891, 1.819, 24.105], [5.394, 3.293, 22.721], [1.851, 0.778, 20.361], [5.397, 5.821, 22.529], [3.634, 1.923, 20.707], [2.35, 4.813, 18.768], [4.701, 5.242, 14.472], [7.046, 7.187, 20.946], [3.647, 0.519, 24.476], [1.897, 3.29, 22.716], [0.146, 2.962, 24.528], [8.679, 0.788, 20.436], [5.393, 0.57, 22.517], [3.646, 8.214, 24.533], [5.451, 9.432, 19.01], [1.896, 8.54, 22.719], [7.718, 3.02, 16.679], [5.397, 7.068, 24.116], [6.639, 6.615, 18.618], [3.712, 3.293, 19.241], [5.393, 1.815, 24.106], [1.818, 9.995, 18.76], [3.74, 4.61, 20.894], [0.137, 0.522, 24.476], [5.337, 0.672, 20.238], [-0.098, 1.917, 20.271], [2.098, 5.908, 20.399], [9.211, 7.486, 19.564], [3.91, 7.053, 20.136], [5.413, 4.371, 18.776], [7.142, 5.772, 24.493], [8.894, 7.07, 24.115], [3.642, 2.962, 24.535], [3.646, 4.406, 23.01], [1.892, 0.567, 22.523], [7.153, 4.616, 20.932], [3.645, 5.772, 24.485], [1.51, 7.447, 19.261], [8.836, 4.42, 18.859], [2.083, 6.151, 16.673], [0.947, 6.083, 12.954], [5.369, 2.189, 16.157], [0.113, 6.54, 15.076], [5.932, 0.339, 14.379], [0.08, 3.264, 18.65], [8.313, 0.695, 13.108], [1.909, 2.217, 18.743], [3.496, 10.394, 13.575], [8.484, 3.217, 14.843], [8.746, 9.973, 18.862], [3.018, 6.327, 14.278], [10.195, 8.186, 17.001], [3.469, 7.965, 17.19], [1.787, 2.575, 15.88], [10.106, 0.493, 15.942], [5.93, 4.874, 16.005]]}, "run_times": ["melt and quench of 2 cells with the learned potential PET-MAD, 64 runs (162 atoms): 2,187 to 12,971 s each on 4 vCPUs (AMD EPYC, Intel Xeon).", "r²SCAN relaxation, 117 runs (162 atoms): 395 to 4,771 s each on 16 vCPUs (AMD EPYC, Intel Xeon).", "HSE06 single point (162 atoms): 1,364 s on 16 vCPUs (AMD EPYC)."]}